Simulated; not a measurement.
{"formula": "ZrTeS", "space_group": "R3m", "property": "plasma frequency and Fermi velocity", "method": {"name": "r²SCAN+rVV10", "program": "The DFT code and BoltzTraP2 26.3.1", "known_error": "In our tests on 28 metals, its plasma frequencies missed the measured ones by 13% in the median and were mostly too high, most of all in the magnets Fe and FeSn, at 1.7 and 2.6 times the measured."}, "notes": ["BoltzTraP2 interpolated the bands from 1794 irreducible k-points. The sums over the Fermi surface are at 300 K, without spin–orbit coupling. The plasma frequency is Drude's, unscreened. All electrons are taken to have one mean free path λ, which isn't calculated. Correlations that make electrons heavier are left out."], "caution": "Some of these results are doubtful; see the notes after them.", "values": {"plasma_frequency_eV": 0.58, "rms_fermi_velocity_1e5_m_per_s": 2.54, "resistivity_times_mean_free_path_1e-16_ohm_m2": 422, "lowest_plasma_frequency_eV": 0.24, "highest_plasma_frequency_eV": 0.69, "resistivity_times_mean_free_path_along_best_axis_1e-16_ohm_m2": 312, "resistivity_times_mean_free_path_along_worst_axis_1e-16_ohm_m2": null}, "structure": {"cell": {"a": 3.839, "c": 19.401}, "sites": [["Zr", "3a", 0, 0, 0], ["Te", "3a", 0, 0, 0.2355], ["S", "3a", 0, 0, 0.7324]], "relaxed_in": "r²SCAN+rVV10", "starting_structure": "a calculated one from the Alexandria database"}, "ground_state": {"method": "r²SCAN+rVV10", "program": "dft", "energy_above_hull_meV_per_atom": 15, "magnetic_order": "none"}, "notes_on_the_results": {"notes": ["The plasma frequency is 0.69 eV in the ab plane and 0.24 along c, with a root mean square of 0.58. On their own k-mesh, these sums have 0.055 states per eV and atom at the Fermi level.", "The resistivity times λ is 312 × 10⁻¹⁶ Ω m² in the ab plane and 1400 along c, with a harmonic mean of 422. A product of over 999 isn't given as a value, since it is only rough, and the k-mesh's noise can make it far too low.", "In this method it has few carriers, whose number rests on a slight overlap of the bands, so these figures are only rough.", "The remaining notes are on the crystal's structure and ground state.", "Another structure of this formula, one built by analogy with a form of TiTeS, in space group P3m1, lies 7 meV per atom below the crystal.", "The ground state's bands, in r²SCAN+rVV10, touch or overlap only slightly, and that functional can close a real gap.", "Spin–orbit coupling takes the ground state's density of states at the Fermi level from 0.06 to 0.12 per eV per atom."]}, "run_times": {"this_property": ["r²SCAN+rVV10 single point with band energies, 5 runs (3 atoms, 500 k-points): from 11 s (bands at 98 k-points) to 16 s (bands at 320 k-points) on 4 vCPUs (AMD EPYC), summing to 68 s.", "r²SCAN+rVV10 single point with band energies, 2 runs (3 atoms, 500 k-points): 7 s (bands at 663 k-points) and 12 s (bands at 1,794 k-points) on 16 vCPUs (AMD EPYC).", "BoltzTraP2, band interpolation and Boltzmann transport, 4 runs (3 atoms, 3 bands): from 4 s (98 irreducible k-points) to 28 s (1,794 irreducible k-points) on 4 vCPUs (AMD EPYC), summing to 44 s.", "Together these used 13 vCPU-minutes."]}}